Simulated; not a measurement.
{"formula": "NaCa3RuO6", "space_group": "R-3c", "property": "effective masses", "method": {"name": "r²SCAN without spin–orbit coupling or phonons, as the bare bands' conductivity masses, averaged over each edge's carriers at 300 K", "program": "The DFT code and BoltzTraP2 26.3.1", "known_error": "We have no test on magnets or on bands as narrow as its electrons' and holes', whose masses depend strongly on the functional, and whose real carriers often hop as small polarons."}, "notes": ["A carrier's mass is the harmonic mean over directions.", "The distance to the next band is the least at one k-point, among the states within 0.1 eV of the edge.", "The moments are held in their order, which a real crystal may have lost at 300 K. Another order, even of nearly the same energy, can halve or double a heavy mass.", "Coordinates of k are in the reciprocal axes of the conventional cell.", "The remaining notes are on the crystal's structure and ground state.", "r²SCAN can choose the wrong magnetic order, or give one to a crystal that really has none."], "caution": "Some of these results are doubtful; see the notes after them.", "values": {"electron_mass_mₑ": 9.3, "electron_masses_by_direction_mₑ": {"in the ab plane": 8.9, "along c": 10}, "electron_density_of_states_mass_mₑ": 8.3, "effective_density_of_conduction_states_at_300_K_per_cm3": 6e+20, "conduction_bottom_at": "zone-boundary point k = (0, 1, 0.5)", "distance_to_the_next_conduction_band_of_its_spin_eV": 0.0, "hole_mass_mₑ": 4.4, "hole_masses_by_direction_mₑ": {"in the ab plane": 3.5, "along c": 9.4}, "hole_density_of_states_mass_mₑ": 13, "effective_density_of_valence_states_at_300_K_per_cm3": 1.2e+21, "valence_top_at": "zone-boundary point k = (0.5, 0, 0.5)", "distance_to_the_next_valence_band_of_its_spin_eV": 0.0}, "structure": {"cell": {"a": 9.209, "c": 11.133}, "sites": [["Na", "6a", 0, 0, 0.25], ["Ca", "18e", 0.3557, 0, 0.25], ["Ru", "6b", 0, 0, 0], ["O", "36f", 0.0309, 0.1886, 0.3999]], "relaxed_in": "r²SCAN", "starting_structure": "a calculated one from the Materials Project"}, "ground_state": {"method": "r²SCAN", "program": "dft", "energy_above_hull_meV_per_atom": 0, "magnetic_order": "antiferromagnetic"}, "notes_on_the_results": {"notes": ["The gap of these bands, 1.52 eV, is well under HSE06's, 2.83, so their edges may be other states than the real ones, or have other shapes.", "The remaining notes are on the crystal's structure and ground state.", "Without a U, the gap in r²SCAN of a compound with moments on an open d shell can be several times too narrow.", "The ground state leaves out spin–orbit coupling, which is strong on Ru, and can change or remove the moments, and with them the order and any gap."]}, "run_times": {"this_property": ["r²SCAN single point with band energies, 5 runs (22 atoms, 128 k-points, spin-polarised): from 20 s (bands at 35 k-points) to 56 s (bands at 320 k-points) on 16 vCPUs (AMD EPYC), summing to 3.6 min.", "BoltzTraP2, band interpolation and Boltzmann transport (22 atoms, 12 bands, 537 irreducible k-points): 8 s on 4 vCPUs (AMD EPYC).", "Together these used 58 vCPU-minutes."]}}